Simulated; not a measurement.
{"formula": "Cu3PSe2S2", "space_group": "Pmn2_1", "property": "phonon spectrum", "method": {"name": "harmonic phonons by finite displacements in r²SCAN", "program": "The DFT code for the forces and phonopy 4.13 for the interpolation, with our own scripts for the force constants and sums", "known_error": "In our tests of r²SCAN on insulators without moments, the highest optical frequency at Γ, without any longitudinal shift, was typically 1.3% from the measured one (91 crystals) and the entropy at 298 K 1.2% (62), with nine in ten within about 6 and 4%, but one soft polar mode was 30% too low."}, "notes": ["The force constants are from frozen waves at 8 distinct wavevectors, on a superlattice that is at least 12 Å across.", "The LO–TO splitting is from Born charges and ε∞ found by perturbation theory with r²SCAN.", "The optical frequencies at Γ are without the shift of the longitudinal modes.", "The sums over the modes are given whether or not the crystal survives to each temperature, and leave out anharmonicity and thermal expansion.", "An instability between the calculated wavevectors could be missed, as could a weak one to a uniform strain.", "The Debye temperature is that of a Debye spectrum with the same mean frequency, and can lie far from the usual one, which rests on the sound waves.", "The dispersion's lines are in the reciprocal axes of the conventional cell, and run from Γ up to the wave that doubles the primitive cell. A point with * is interpolated, which is least sure for the lowest branches, and can make a real mode imaginary. At ζ = 0 the longitudinal modes have their shift for that direction.", "Wavevectors q are in the reciprocal axes of the conventional cell.", "The remaining notes are on the crystal's structure and ground state.", "r²SCAN puts Cu's and Ag's filled d levels too high, so such a compound's gap is typically 0.6 to 1.1 eV too narrow, and can close."], "values": {"has_imaginary_modes": false, "highest_frequency_cm-1": 439, "optical_frequencies_at_gamma_cm-1": [51, 65, 66, 67, 68, 69, 78, 84, 93, 96, 99, 105, 115, 118, 136, 147, 152, 161, 161, 164, 172, 173, 181, 183, 188, 201, 202, 203, 204, 268, 268, 270, 270, 286, 288, 295, 296, 306, 306, 372, 403, 414, 418, 425, 427], "highest_longitudinal_frequency_at_gamma_cm-1": 434, "frequencies_at_zone_boundary_cm-1": {"q = (0, 1/2, 0)": [43, 46, 47, 60, 62, 66, 67, 70, 74, 84, 87, 91, 101, 110, 110, 113, 113, 118, 146, 151, 158, 166, 169, 174, 175, 179, 180, 188, 203, 203, 204, 206, 263, 264, 265, 274, 282, 291, 293, 294, 305, 306, 383, 393, 418, 419, 435, 437], "q = (0, 0, 1/2)": [47, 47, 53, 53, 63, 63, 68, 68, 78, 78, 94, 94, 99, 99, 102, 102, 129, 129, 149, 149, 163, 163, 166, 166, 185, 185, 188, 188, 193, 193, 209, 209, 267, 267, 270, 270, 288, 288, 298, 298, 301, 301, 398, 398, 422, 422, 428, 428], "q = (1/2, 0, 0)": [50, 50, 53, 53, 66, 66, 70, 70, 81, 81, 89, 89, 103, 103, 112, 112, 127, 127, 148, 148, 163, 163, 166, 166, 181, 181, 186, 186, 199, 199, 203, 203, 263, 263, 273, 273, 283, 283, 296, 296, 306, 306, 384, 384, 406, 406, 439, 439], "q = (0, 1/2, 1/2)": [51, 51, 61, 61, 71, 71, 74, 74, 76, 76, 92, 92, 100, 100, 102, 102, 136, 136, 149, 149, 159, 159, 168, 168, 186, 186, 188, 188, 192, 192, 211, 211, 263, 263, 268, 268, 290, 290, 297, 297, 297, 297, 396, 396, 429, 429, 429, 429], "q = (1/2, 1/2, 0)": [56, 56, 58, 58, 63, 63, 75, 75, 84, 84, 89, 89, 109, 109, 116, 116, 121, 121, 146, 146, 164, 164, 171, 171, 179, 179, 188, 188, 200, 200, 204, 204, 258, 258, 270, 270, 285, 285, 293, 293, 305, 305, 386, 386, 409, 409, 439, 439], "q = (1/2, 1/2, 1/2)": [57, 57, 66, 66, 69, 69, 74, 74, 82, 82, 96, 96, 101, 101, 106, 106, 137, 137, 148, 148, 159, 159, 179, 179, 186, 186, 189, 189, 196, 196, 206, 206, 259, 259, 268, 268, 289, 289, 292, 292, 298, 298, 396, 396, 414, 414, 435, 435], "q = (1/2, 0, 1/2)": [60, 60, 64, 64, 68, 68, 73, 73, 76, 76, 96, 96, 100, 100, 109, 109, 131, 131, 151, 151, 160, 160, 170, 170, 186, 186, 190, 190, 194, 194, 204, 204, 263, 263, 270, 270, 285, 285, 295, 295, 305, 305, 394, 394, 410, 410, 434, 434]}, "dispersion_cm-1": {"(ζ, 0, 0)": {"ζ = 0": [0, 0, 0, 51, 65, 66, 67, 68, 69, 79, 84, 93, 96, 99, 105, 116, 118, 136, 147, 152, 161, 164, 164, 172, 173, 181, 183, 188, 201, 202, 203, 204, 268, 268, 270, 270, 286, 288, 295, 296, 306, 306, 372, 403, 418, 425, 427, 434], "ζ = 1/4*": [27, 28, 50, 60, 64, 65, 68, 74, 74, 77, 80, 94, 98, 104, 104, 117, 119, 134, 147, 150, 162, 164, 164, 170, 176, 181, 183, 189, 200, 201, 202, 204, 265, 265, 271, 273, 284, 285, 295, 296, 306, 306, 375, 397, 412, 415, 434, 437], "ζ = 1/2": [50, 50, 53, 53, 66, 66, 70, 70, 81, 81, 89, 89, 103, 103, 112, 112, 127, 127, 148, 148, 163, 163, 166, 166, 181, 181, 186, 186, 199, 199, 203, 203, 263, 263, 273, 273, 283, 283, 296, 296, 306, 306, 384, 384, 406, 406, 439, 439]}, "(0, ζ, 0)": {"ζ = 0": [0, 0, 0, 51, 65, 66, 67, 68, 69, 78, 84, 93, 96, 99, 105, 115, 118, 136, 147, 154, 161, 161, 165, 172, 173, 181, 183, 188, 201, 202, 203, 204, 268, 268, 270, 270, 286, 288, 295, 296, 306, 306, 372, 408, 414, 418, 425, 432], "ζ = 1/4*": [29, 30, 50, 59, 64, 65, 67, 72, 73, 74, 86, 92, 93, 97, 108, 114, 117, 133, 146, 153, 158, 165, 169, 171, 174, 180, 182, 188, 202, 203, 203, 205, 266, 266, 267, 272, 282, 291, 294, 295, 306, 306, 376, 401, 416, 420, 430, 434], "ζ = 1/2": [43, 46, 47, 60, 62, 66, 67, 70, 74, 84, 87, 91, 101, 110, 110, 113, 113, 118, 146, 151, 158, 166, 169, 174, 175, 179, 180, 188, 203, 203, 204, 206, 263, 264, 265, 274, 282, 291, 293, 294, 305, 306, 383, 393, 418, 419, 435, 437]}, "(0, 0, ζ)": {"ζ = 0": [0, 0, 0, 51, 65, 66, 67, 68, 69, 78, 84, 93, 96, 99, 105, 115, 118, 136, 148, 152, 161, 161, 164, 172, 173, 182, 183, 188, 202, 202, 203, 204, 268, 268, 270, 270, 286, 289, 296, 296, 306, 306, 379, 403, 414, 422, 425, 427], "ζ = 1/4*": [29, 31, 52, 61, 65, 65, 69, 69, 73, 78, 79, 92, 96, 99, 103, 109, 113, 137, 149, 156, 161, 162, 163, 170, 178, 183, 185, 188, 198, 199, 205, 206, 266, 267, 269, 273, 286, 288, 297, 301, 302, 302, 386, 403, 417, 424, 425, 428], "ζ = 1/2": [47, 47, 53, 53, 63, 63, 68, 68, 78, 78, 94, 94, 99, 99, 102, 102, 129, 129, 149, 149, 163, 163, 166, 166, 185, 185, 188, 188, 193, 193, 209, 209, 267, 267, 270, 270, 288, 288, 298, 298, 301, 301, 398, 398, 422, 422, 428, 428]}}, "density_of_states": {"bin_width_cm-1": 25, "percent_of_modes": [0, 2, 15, 10, 8, 5, 10, 11, 6, 0, 8, 9, 4, 0, 0, 4, 4, 4]}, "mean_frequency_cm-1": 194, "mean_frequency_by_element_cm-1": {"Cu": 121, "P": 337, "Se": 159, "S": 268}, "debye_temperature_of_the_mean_frequency_K": 373, "widest_gap_cm-1": 66, "branch_groups": [{"branches": 18, "range_cm-1": [0, 137], "kinetic_energy_percent": {"Cu": 67, "Se": 21}}, {"branches": 14, "range_cm-1": [145, 211], "kinetic_energy_percent": {"Se": 51, "Cu": 35}}, {"branches": 4, "range_cm-1": [258, 274], "kinetic_energy_percent": {"S": 70, "Cu": 11, "Se": 10}}, {"branches": 6, "range_cm-1": [282, 306], "kinetic_energy_percent": {"S": 83}}, {"branches": 6, "range_cm-1": [372, 439], "kinetic_energy_percent": {"P": 69, "S": 26}}], "zero_point_energy_meV_per_atom": 36.1, "vibrational_free_energy_meV_per_atom": {"50 K": 35, "100 K": 32, "200 K": 13, "298 K": -16, "600 K": -146, "1000 K": -377}, "vibrational_entropy_J_per_K_mol_atoms": {"50 K": 3.9, "100 K": 11.4, "200 K": 23.7, "298 K": 32.4, "600 K": 49.0, "1000 K": 61.5}, "isochoric_heat_capacity_J_per_K_mol_atoms": {"50 K": 7.2, "100 K": 14.4, "200 K": 20.7, "298 K": 22.8, "600 K": 24.4, "1000 K": 24.7}, "isochoric_specific_heat_at_298_K_J_per_g_K": 0.411, "mean_on_site_force_constant_N_per_m": {"Cu": 68, "P": 233, "Se": 142, "S": 152}, "rms_displacement_along_one_axis_at_298_K_Å": {"Cu": 0.124, "P": 0.083, "Se": 0.095, "S": 0.092}, "rms_displacement_along_one_axis_at_0_K_Å": {"Cu": 0.053, "P": 0.046, "Se": 0.042, "S": 0.05}, "rms_displacement_by_axis_at_298_K_Å": {"Cu": {"a": 0.133, "b": 0.121, "c": 0.116}, "P": {"a": 0.086, "b": 0.083, "c": 0.08}, "Se": {"a": 0.101, "b": 0.094, "c": 0.088}, "S": {"a": 0.091, "b": 0.094, "c": 0.092}}}, "structure": {"cell": {"a": 7.371, "b": 6.509, "c": 6.238}, "sites": [["Cu", "2a", 0, 0.1721, 0], ["Cu", "4b", 0.2476, 0.3406, 0.4621], ["P", "2a", 0, 0.8188, 0.492], ["Se", "2a", 0, 0.1435, 0.6127], ["Se", "2a", 0, 0.8241, 0.1311], ["S", "4b", 0.2348, 0.6623, 0.6016]], "relaxed_in": "r²SCAN", "starting_structure": "a calculated one from the Materials Project"}, "ground_state": {"method": "r²SCAN", "program": "dft", "energy_above_hull_meV_per_atom": 19, "magnetic_order": "none"}, "notes_on_the_results": {"notes": ["The zone's boundary is listed only where a wave doubles the cell. The softest mode there has 59% of its kinetic energy on Cu and 36% on Se, and moves the atoms mostly along a. Cu moves furthest."]}, "run_times": {"this_property": ["r²SCAN single point, 119 runs: from 28 s (16 atoms, 256 k-points) to 1.9 min (32 atoms, 128 k-points) on 16 vCPUs, summing to 2.3 h.", "r²SCAN DFPT permittivity and Born charges with their ground state (16 atoms, 96 k-points, 504-point k-mesh for the density and further k-points of its own for the field's response): 3.9 min on 16 vCPUs (AMD EPYC).", "phonopy, phonon spectrum and thermal properties from given force constants (16 atoms): 2 s on 4 vCPUs (AMD EPYC).", "phonopy, phonon density of states from given force constants (16 atoms): 2 s on 4 vCPUs (AMD EPYC).", "phonopy, phonon dispersion from given force constants (16 atoms): 1 s on 4 vCPUs (AMD EPYC).", "Together these used 37 vCPU-hours."]}}